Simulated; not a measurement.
{"formula": "CsRb2GdF6", "space_group": "C2/m", "property": "electric field gradients and quadrupole couplings", "method": {"name": "r²SCAN", "program": "dft", "known_error": "In our tests on 74 crystals, none a known magnet or with a U, 83 quadrupole couplings lay typically 10% from the measured ones, but small ones can be far off, and in four salts with nearly degenerate d orbitals Fe's Mössbauer splittings were mostly 1.6 to 3 times too large."}, "notes": ["The gradients are for atoms at rest. Vzz is the tensor's principal value of largest size. A coupling is the size of eQVzz/h, for the isotope's tabulated quadrupole moment Q (Stone, IAEA, INDC(NDS)-0833, 2021). A site's number counts its element's sites in the structure's order.", "Spin–orbit coupling is left out, which can move the gradients at and beside Gd. In our tests it moved some heavy elements' by next to nothing, and Bi's in Bi₂Se₃ by over half.", "The gradient at Gd is less sure than the known error says: in our tests on three metals, Gd's was 0.4 to 1.6 times the measured one.", "The gradients are those of the magnetic state, whose order, uneven filling of the orbitals or slight distortion can give a site a gradient or an asymmetry that the structure's symmetry forbids. Where it makes a site's atoms differ, the largest is given. An NQR line leaves out the hyperfine field of that order, which would split it.", "The remaining notes are on the crystal's structure and ground state.", "The gap of a halide in r²SCAN is typically 25 to 35% too narrow, by our tests.", "r²SCAN can choose the wrong magnetic order, or give one to a crystal that really has none."], "caution": "Some of these results are doubtful; see the notes after them.", "values": {"sites": {"Cs": {"Vzz_1e21_V_per_m2": -7.5, "asymmetry": 0.08, "isotope": "133Cs", "quadrupole_coupling_size_MHz": 0.622, "highest_NQR_line_MHz": 0.133}, "Rb": {"Vzz_1e21_V_per_m2": -3.83, "asymmetry": 0.88, "Vzz_axis": "towards a neighbouring F", "isotope": "87Rb", "quadrupole_coupling_size_MHz": 12.4, "highest_NQR_line_MHz": 6.93}, "Gd": {"Vzz_1e21_V_per_m2": -3.09, "asymmetry": 0.81, "isotope": "155Gd", "quadrupole_coupling_size_MHz": 94.9, "highest_NQR_line_MHz": 52.4}, "F1": {"Vzz_1e21_V_per_m2": -0.63, "asymmetry": 0.73}, "F2": {"Vzz_1e21_V_per_m2": -0.68, "asymmetry": 0.44}}}, "structure": {"cell": {"a": 11.615, "b": 6.81, "c": 6.912, "beta": 123.04}, "sites": [["Cs", "2a", 0, 0, 0], ["Rb", "4i", 0.2452, 0, 0.7179], ["Gd", "2d", 0, 0.5, 0.5], ["F", "4i", 0.2993, 0, 0.1618], ["F", "8j", 0.081, 0.2732, 0.3735]], "relaxed_in": "r²SCAN", "starting_structure": "a calculated one from the Alexandria database"}, "ground_state": {"method": "r²SCAN", "program": "dft", "energy_above_hull_meV_per_atom": 38, "magnetic_order": "ferromagnetic", "kind_of_order_is_decided_in_this_method": false}, "notes_on_the_results": {"notes": ["Where the asymmetry is near 1, Vzz's sign and axis say little.", "The remaining notes are on the crystal's structure and ground state.", "The magnetic order is undecided, since the lowest states are too close to rank with confidence."]}, "run_times": {"this_property": ["r²SCAN single point with electric field gradients (10 atoms, 192 k-points, spin-polarised): 34 s on 16 vCPUs (Intel Xeon)."]}}